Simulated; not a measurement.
{"formula": "Y2CoAl3", "space_group": "P6_3/mmc", "property": "altermagnetism and spin splitting", "method": {"name": "r²SCAN", "program": "dft", "known_error": "Its classing of a given order agreed with a second analysis for all 137 antiferromagnets in our tests, so it is as sure as the calculated order and structure."}, "notes": ["The remaining notes are on the crystal's structure and ground state.", "r²SCAN puts the magnetic metals Cr, Fe and Co too low in energy beside many of their compounds, so one that has been made can seem unstable, most of all where that element is among its competing phases.", "r²SCAN can give a metal moments that are too large, or that the real one lacks, and can choose the wrong order."], "caution": "The crystal's structure or ground state is in some doubt; see the notes after the results.", "values": {"is_altermagnet": false, "largest_spin_moment_within_a_sphere_μB": 1.35, "best_other_order_less_best_altermagnet_meV_per_magnetic_atom": -36}, "structure": {"cell": {"a": 5.485, "c": 8.694}, "sites": [["Y", "4f", "1/3", "2/3", 0.059], ["Co", "2a", 0, 0, 0], ["Al", "6h", 0.8367, 0.6734, 0.25]], "relaxed_in": "r²SCAN", "starting_structure": "a calculated one from the Alexandria database"}, "ground_state": {"method": "r²SCAN", "program": "dft", "energy_above_hull_meV_per_atom": 12, "magnetic_order": "antiferromagnetic"}, "notes_on_the_results": {"notes": ["In the calculated order, spins are opposed in all of the Co–Co pairs at 4.35 Å and in 2/3 at 5.48 Å. The real crystal's pattern can be another.", "It isn't an altermagnet, since a translation takes one spin's atoms to the other's, which makes the two spins' bands the same at every k-point. Of the orders that were searched, the best altermagnet lies 36 meV per Co higher. That compares the best order of each sort on the structure and k-points of the search's rougher runs, and so leaves out what each gains by relaxing.", "The remaining notes are on the crystal's structure and ground state.", "A non-collinear magnetic order, of which none was calculated, is likely to be lower.", "In its magnetic order, a distortion strains the crystal by up to 0.3%, which is averaged out in the structure that is given."]}}